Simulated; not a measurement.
{"formula": "K3NbO(AsO4)2", "space_group": "Pnma", "property": "band gap", "method": {"name": "HSE06, without phonons or spin–orbit coupling, but for the values that name the coupling", "program": "dft"}, "structure": {"cell": {"a": 22.443, "b": 5.442, "c": 7.888}, "sites": [["K", "4c", 0.0325, 0.25, 0.1189], ["K", "4c", 0.2034, 0.25, 0.5216], ["K", "4c", 0.4018, 0.25, 0.8454], ["Nb", "4c", 0.355, 0.25, 0.3137], ["As", "4c", 0.0608, 0.25, 0.6383], ["As", "4c", 0.2085, 0.25, 0.0467], ["O", "4c", 0.011, 0.25, 0.7923], ["O", "4c", 0.039, 0.25, 0.4394], ["O", "4c", 0.1587, 0.25, 0.2015], ["O", "4c", 0.281, 0.25, 0.1008], ["O", "4c", 0.4079, 0.25, 0.4745], ["O", "8d", 0.1101, 0.005, 0.6612], ["O", "8d", 0.2007, 0.0043, 0.9127]], "relaxed_in": "r²SCAN", "starting_structure": "a measured one from the Crystallography Open Database"}, "values": {"band_gap_eV": 5.01, "gap_type": "direct", "valence_top_at": "Γ", "conduction_bottom_at": "Γ", "least_direct_gap_eV": 5.01, "band_gap_with_spin_orbit_eV": 5.0}, "ground_state": {"method": "r²SCAN", "program": "dft", "energy_above_hull_meV_per_atom": 0, "band_gap_eV": 3.83, "magnetic_order": "none"}, "notes_on_the_results": {"notes": ["The gap with spin–orbit coupling is HSE06's, less the 0.01 eV that the coupling takes from the gap in r²SCAN on this structure."], "on_the_method": {"known_error": "In our tests on 35 oxides of early transition metals to which it gave over 4 eV, HSE06's gap was always wider than the measured one, mostly an edge of absorption, by 1.0 eV on average."}}, "run_times": {"this_property": ["HSE06 single point with band energies (60 atoms, 8 k-points, bands at 7 k-points): 52 s on 32 vCPUs (Intel Xeon).", "r²SCAN+SOC single point with band energies (60 atoms, 15 k-points, with a search for the band edges over many further k-points): 55 s on 16 vCPUs (AMD EPYC).", "Together these used 42 vCPU-minutes.", "Of these, the runs added for a study of the band edges with spin–orbit coupling (methods run: r²SCAN+SOC) used 15 vCPU-minutes.", "A calculation may also rest on runs that weren't added for it."]}}